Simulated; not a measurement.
{"material": "amorphous Hf₉₄Mg₆ oxide", "family": "amorphous high-κ oxides", "design": {"base": "Hf", "second": "Mg", "second_percent": 6, "third": null, "third_percent": 0, "fourth": null, "fourth_percent": 0, "nitrogen": 0}, "nominal_atomic_percent": {"Hf": 31.97, "Mg": 2.04, "O": 65.99}, "method": "One cell of this glass, which learned potentials quenched from the melt and DFT then relaxed. One cell's values scatter about the glass's. Springs kept the hot anions from pairing. So fast a quench leaves more disorder than a real glass has, and the composition may really crystallise or unmix. VASP then calculated the cells in r²SCAN+rVV10 at one k-point, without spin. A cell counts as relaxed if no force is over 0.15 eV/Å. A learned potential proposes how the ions follow a strain or a field, and directions in which it slides are pinned. That can leave one cell's modulus a fifth too high. The moduli are Voigt's averages, an upper bound. Neighbours are counted within 1.32 times the cation's usual distance to its three nearest anions, and their means are over the cations. The mean bond length averages each kind of bond's median. The formation energy is from the elements' crystals and molecules, whose runs had their own cutoff and k-meshes, with no correction. The electrons' responses are plain r²SCAN's. The spectrum is of independent electrons on a finer mesh, with the empty bands raised by HSE06's shift. Tauc's line is fitted where α is 30,000 to 200,000 per cm, and no gap is given where it ends well below the cells' lowest transitions. The index is at 633 nm, from ε∞ in a finite field, with that spectrum's dispersion.", "check_against_measurements": {"summary": "Against measurements on dense films and bulk glasses of oxides and oxynitrides, this method's mean error, and its root-mean-square error in a change, were: density 1% low and 5% (45 cases); Young's modulus 18% low and 21% (29 cases); index 1% high and 3% (34 cases); dielectric constant κ 3% low and 37% (76 cases); Tauc gap 13% low and 23% (31 cases, and 1 with no value). Over amorphous materials of all sorts, they were 1% high and 2% for 50 bond lengths, and 1% high and 13% for 53 coordination numbers. No formation energy or thermal conductivity was compared.", "properties": {"density": {"bar": "met", "least_change_taken_as_resolved": "12%"}, "Young's modulus": {"bar": "missed, with an error in a change of 21% (23% among films), against a bar of 11% and 64% for predicting no change", "least_change_taken_as_resolved": "26%"}, "refractive index": {"bar": "missed, with an error in a change of 4.1% among films, against a bar of 3.5% and 19% for predicting no change", "least_change_taken_as_resolved": "7%"}, "dielectric constant κ": {"bar": "missed, with an error in a change of 37% (45% among films), against a bar of 15% and 90% for predicting no change", "least_change_taken_as_resolved": "57%"}, "Tauc gap": {"bar": "missed, with an error in a change of 23%, against a bar of 9% and 39% for predicting no change", "least_change_taken_as_resolved": "26%"}, "mean bond length": {"bar": "missed, with an error in a change of 2.7% among films, against a bar of 2% and 22% for predicting no change", "least_change_taken_as_resolved": "4%"}, "mean coordination number": {"bar": "missed, with an error in a change of 13% (15% among films), against a bar of 10% and 69% for predicting no change", "least_change_taken_as_resolved": "17%"}}}, "atoms_in_the_cell": {"Hf": 32, "Mg": 2, "O": 66}, "density_g_per_cm3": 9.376, "youngs_modulus_gpa": 158.338, "mean_coordination": 6.294, "mean_bond_length_angstrom": 2.097, "formation_energy_ev_per_atom": -3.704, "static_dielectric_constant": 19.67, "refractive_index": 2.09, "tauc_gap_ev": 5.608, "bulk_modulus_gpa": 165.67, "shear_modulus_gpa": 59.05, "electronic_dielectric_constant": 4.244, "hse06_gap_between_levels_at_gamma_ev": 5.502, "failures": [], "structure_from_the_learned_potential": {"cubic_cell_side_angstrom": 10.681, "positions_angstrom": {"Hf": [[8.61, 0.877, 1.469], [4.944, 7.909, 8.067], [6.022, 5.678, 0.62], [0.343, 5.914, 3.839], [1.56, 5.985, 6.691], [3.625, 5.863, 3.434], [3.128, 1.055, 0.003], [3.026, 1.976, 3.521], [6.031, 9.832, 0.417], [2.38, 2.098, 7.417], [8.333, 7.478, 1.902], [3.833, 4.755, 8.59], [0.532, 8.845, 1.293], [0.27, 0.805, 9.787], [7.928, 1.324, 7.002], [9.934, 3.722, 7.092], [1.262, 10.343, 4.942], [8.145, 10.063, 4.272], [8.42, 9.132, 9.189], [3.102, 7.28, 0.189], [5.213, 0.223, 5.589], [10.002, 8.497, 6.639], [6.132, 7.61, 4.987], [7.219, 5.247, 7.751], [8.58, 3.83, 10.668], [10.313, 6.478, 9.437], [1.654, 3.985, 0.925], [7.583, 4.549, 3.301], [5.612, 2.394, 1.664], [5.048, 3.649, 5.336], [3.462, 9.307, 2.787], [10.463, 2.645, 4.121]], "Mg": [[5.656, 2.318, 8.94], [1.733, 9.186, 8.556]], "O": [[8.068, 8.397, 5.404], [9.996, 10.0, 5.174], [3.428, 6.441, 7.469], [7.823, 2.864, 1.779], [9.344, 7.969, 0.12], [6.292, 3.686, 10.448], [6.574, 0.551, 1.876], [5.998, 1.092, 7.436], [3.522, 0.587, 2.013], [6.633, 7.705, 0.858], [2.548, 4.127, 7.134], [3.611, 2.922, 1.295], [0.794, 7.426, 7.96], [9.345, 1.149, 3.354], [7.353, 6.583, 3.56], [5.788, 4.382, 2.327], [1.383, 9.346, 6.569], [3.383, 10.583, 4.502], [7.148, 0.856, 5.22], [3.938, 1.916, 6.024], [10.289, 10.608, 0.903], [2.678, 5.212, 10.227], [10.447, 9.746, 8.872], [1.748, 5.292, 2.453], [8.589, 5.077, 6.473], [0.306, 5.043, 8.156], [3.397, 3.896, 4.123], [5.182, 0.986, 10.462], [1.473, 2.21, 10.64], [1.094, 7.427, 10.541], [4.368, 7.778, 3.785], [10.58, 6.964, 5.541], [8.422, 9.437, 2.384], [5.097, 5.643, 4.883], [2.165, 6.366, 4.749], [5.514, 4.066, 7.453], [5.226, 6.152, 9.445], [4.989, 9.089, 6.455], [9.389, 2.227, 5.829], [7.874, 10.535, 10.477], [0.384, 2.141, 8.006], [1.432, 1.662, 5.114], [4.286, 6.172, 1.451], [8.309, 5.445, 9.44], [9.641, 4.39, 3.364], [1.363, 9.724, 3.064], [3.419, 8.424, 9.229], [8.938, 7.482, 8.125], [1.239, 2.66, 2.666], [6.947, 3.603, 4.882], [4.326, 8.983, 0.966], [5.099, 2.067, 3.679], [8.153, 3.045, 8.216], [0.437, 4.33, 5.458], [2.315, 7.847, 1.963], [7.996, 5.442, 1.313], [6.091, 9.554, 4.157], [9.389, 2.008, 10.517], [1.824, 10.125, 0.132], [6.312, 8.946, 9.188], [6.316, 6.844, 6.938], [8.471, 10.191, 7.471], [3.666, 2.692, 8.97], [2.321, 0.513, 8.678], [10.486, 4.672, 0.175], [10.29, 7.326, 2.588]]}}, "structure_relaxed_by_dft": {"cubic_cell_side_angstrom": 10.648, "positions_angstrom": {"Hf": [[8.588, 0.88, 1.445], [4.913, 7.893, 8.024], [6.005, 5.655, 0.604], [0.35, 5.883, 3.824], [1.555, 5.98, 6.67], [3.621, 5.851, 3.412], [3.119, 1.048, 0.008], [3.018, 1.965, 3.579], [6.027, 9.784, 0.436], [2.358, 2.093, 7.377], [8.315, 7.441, 1.894], [3.822, 4.738, 8.561], [0.523, 8.815, 1.301], [0.271, 0.789, 9.739], [7.894, 1.331, 6.993], [9.906, 3.718, 7.064], [1.253, 10.294, 4.936], [8.121, 10.051, 4.237], [8.364, 9.074, 9.154], [3.09, 7.269, 0.188], [5.205, 0.237, 5.55], [9.956, 8.468, 6.621], [6.113, 7.596, 4.971], [7.21, 5.26, 7.735], [8.558, 3.81, 10.631], [10.281, 6.441, 9.428], [1.684, 3.958, 0.92], [7.559, 4.539, 3.296], [5.579, 2.38, 1.665], [5.05, 3.654, 5.332], [3.447, 9.287, 2.778], [10.43, 2.628, 4.117]], "Mg": [[5.62, 2.306, 8.928], [1.716, 9.144, 8.525]], "O": [[8.037, 8.384, 5.381], [9.958, 9.978, 5.169], [3.423, 6.424, 7.432], [7.799, 2.859, 1.761], [9.309, 7.938, 0.11], [6.263, 3.673, 10.408], [6.562, 0.546, 1.883], [5.955, 1.107, 7.405], [3.517, 0.615, 2.026], [6.604, 7.683, 0.851], [2.538, 4.113, 7.103], [3.611, 2.935, 1.246], [0.774, 7.396, 7.948], [9.312, 1.14, 3.338], [7.343, 6.568, 3.553], [5.765, 4.366, 2.326], [1.398, 9.271, 6.539], [3.358, 10.544, 4.499], [7.14, 0.861, 5.211], [3.906, 1.919, 5.963], [10.267, 10.576, 0.895], [2.674, 5.2, 10.193], [10.401, 9.699, 8.823], [1.754, 5.266, 2.445], [8.565, 5.075, 6.441], [0.31, 5.019, 8.137], [3.399, 3.894, 4.11], [5.171, 0.979, 10.435], [1.457, 2.192, 10.617], [1.091, 7.394, 10.521], [4.356, 7.76, 3.768], [10.55, 6.94, 5.518], [8.395, 9.402, 2.353], [5.114, 5.634, 4.852], [2.168, 6.352, 4.734], [5.505, 4.066, 7.426], [5.216, 6.141, 9.4], [4.969, 9.07, 6.417], [9.358, 2.208, 5.817], [7.854, 10.487, 10.444], [0.377, 2.136, 7.981], [1.418, 1.651, 5.146], [4.281, 6.16, 1.438], [8.27, 5.448, 9.44], [9.61, 4.362, 3.356], [1.346, 9.694, 3.053], [3.395, 8.398, 9.19], [8.889, 7.431, 8.091], [1.257, 2.637, 2.684], [6.947, 3.575, 4.878], [4.297, 8.971, 0.955], [5.096, 2.049, 3.684], [8.139, 3.065, 8.199], [0.44, 4.309, 5.434], [2.314, 7.813, 1.973], [7.971, 5.426, 1.317], [6.067, 9.544, 4.12], [9.352, 1.988, 10.455], [1.83, 10.072, 0.137], [6.272, 8.918, 9.165], [6.29, 6.835, 6.909], [8.421, 10.156, 7.449], [3.644, 2.683, 8.94], [2.3, 0.508, 8.651], [10.457, 4.649, 0.175], [10.257, 7.294, 2.579]]}}, "run_times": ["melt and quench on the learned potential PET-MAD-S 1.6 (with VASP's single points, to correct its pressure), 6 runs (100 atoms): 6,695 to 9,202 s each on 4 vCPUs (AMD EPYC).", "r²SCAN+rVV10 relaxation in VASP, 6 runs (100 atoms): 271 to 795 s each on 16 vCPUs (AMD EPYC, Intel Xeon).", "r²SCAN response to a field in VASP, 4 runs (100 atoms): 1,094 to 3,861 s each on 16 vCPUs (AMD EPYC).", "r²SCAN+rVV10 force constants in VASP, 4 runs (100 atoms): 610 to 1,038 s each on 16 vCPUs (AMD EPYC).", "r²SCAN+rVV10 elastic constants in VASP, 6 runs (100 atoms): 793 to 1,322 s each on 16 vCPUs (AMD EPYC, Intel Xeon).", "HSE06 levels in VASP, 4 runs (100 atoms): 163 to 388 s each on 16 vCPUs (AMD EPYC, Intel Xeon).", "r²SCAN optical spectrum in VASP, 4 runs (100 atoms): 572 to 1,087 s each on 16 vCPUs (AMD EPYC)."]}